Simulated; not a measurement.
{"formula": "Ce(AsO4)F", "space_group": "Pnma", "property": "Seebeck coefficient against doping and temperature", "of": {"carriers": "electrons"}, "method": {"name": "Boltzmann equation at a constant relaxation time, on HSE06's bands with spin–orbit coupling, as our own script fitted them to its levels and r²SCAN's", "program": "The DFT code and BoltzTraP2 26.3.1", "known_error": "In our only tests with gaps over 1 eV in r²SCAN, on three oxides and TiCoSb, whose gaps reach 2.2 eV, it fell short of all 14 measured coefficients, typically by a third."}, "notes": ["BoltzTraP2 interpolated the bands from 62 k-points that symmetry leaves distinct, and misses further points near the edges by about 1 meV.", "Each mass is that of one parabolic band with as many electrons and the same conductivity or Seebeck coefficient.", "The values without an axis are for grains of all orientations side by side.", "While one sign of carrier conducts, the coefficient depends on how the relaxation time changes with energy, and not on its length. The second set of values has scattering in proportion to the density of states, which in doped crystals missed measurements by more, nearly always falling short, and sometimes had the wrong sign.", "Doping only moves the Fermi level in the static crystal's bands, which is crude at 10²¹ per cm³. Phonon drag and polarons are left out, and whether the crystal can be so doped or so heated isn't calculated.", "The remaining notes are on the crystal's structure and ground state.", "The gap in r²SCAN is typically 20 to 30% too narrow, by our tests."], "caution": "Some of these results are doubtful; see the notes after them.", "structure": {"cell": {"a": 8.727, "b": 7.115, "c": 6.642}, "sites": [["Ce", "4c", 0.0462, 0.25, 0.1487], ["As", "4c", 0.3975, 0.25, 0.8238], ["O", "4c", 0.0213, 0.25, 0.4843], ["O", "4c", 0.2154, 0.25, 0.8995], ["O", "8d", 0.0703, 0.5679, 0.1639], ["F", "4c", 0.2923, 0.25, 0.2984]], "relaxed_in": "r²SCAN", "starting_structure": "a measured one from the Crystallography Open Database"}, "values": {"net_doping_per_cm3": [1e+18, 1e+19, 1e+20, 1e+21], "seebeck_coefficient_microvolt_per_K": {"300 K": [-869, -671, -472, -274], "600 K": [-921, -722, -524, -325], "900 K": [-952, -754, -556, -357]}, "seebeck_coefficient_with_scattering_by_density_of_states_microvolt_per_K": {"300 K": [-854, -656, -458, -263], "600 K": [-929, -731, -533, -335], "900 K": [-964, -766, -568, -369]}, "seebeck_coefficient_by_axis_microvolt_per_K": {"a": {"300 K": [-876, -677, -479, -280], "600 K": [-917, -719, -520, -321], "900 K": [-939, -740, -542, -343]}, "b": {"300 K": [-871, -673, -474, -277], "600 K": [-950, -752, -553, -356], "900 K": [-995, -798, -600, -402]}, "c": {"300 K": [-850, -651, -453, -254], "600 K": [-898, -699, -501, -302], "900 K": [-927, -729, -530, -332]}}, "conductivity_over_relaxation_time_1e18_per_ohm_m_s": {"300 K": [0.00026, 0.0026, 0.026, 0.25], "600 K": [0.00016, 0.0016, 0.016, 0.15], "900 K": [0.00012, 0.0012, 0.012, 0.12]}, "conductivity_over_relaxation_time_by_axis_1e18_per_ohm_m_s": {"a": {"300 K": [0.00046, 0.0046, 0.046, 0.44], "600 K": [0.00028, 0.0028, 0.028, 0.27], "900 K": [0.0002, 0.0021, 0.02, 0.2]}, "b": {"300 K": [0.00016, 0.0016, 0.016, 0.15], "600 K": [0.00011, 0.0011, 0.011, 0.1], "900 K": [9.6e-05, 0.00096, 0.0096, 0.095]}, "c": {"300 K": [0.00017, 0.0017, 0.017, 0.16], "600 K": [8.7e-05, 0.00086, 0.0086, 0.083], "900 K": [5.9e-05, 0.00059, 0.0058, 0.057]}}, "fermi_level_above_the_conduction_band_bottom_eV": {"300 K": [-0.22, -0.16, -0.1, -0.04], "600 K": [-0.48, -0.37, -0.25, -0.13], "900 K": [-0.76, -0.58, -0.4, -0.22]}, "conductivity_mass_in_electron_masses": {"300 K": [110, 110, 110, 110], "600 K": [180, 180, 180, 180], "900 K": [240, 240, 240, 240]}, "seebeck_mass_in_electron_masses": {"300 K": [18, 18, 18, 18], "600 K": [14, 14, 14, 13], "900 K": [12, 12, 12, 11]}, "highest_power_factor_over_relaxation_time_1e10_W_per_m_K2_s": {"300 K": 1.9, "600 K": 1.6, "900 K": 1.5}, "doping_at_that_power_factor_per_cm3": {"300 K": 1e+21, "600 K": 1e+21, "900 K": 1e+21}, "seebeck_coefficient_at_that_power_factor_microvolt_per_K": {"300 K": -274, "600 K": -325, "900 K": -357}, "gap_of_these_bands_eV": 3.17}, "ground_state": {"method": "r²SCAN", "program": "dft", "energy_above_hull_meV_per_atom": 0, "magnetic_order": "none"}, "notes_on_the_results": {"notes": ["The electrons are so heavy that they may hop rather than move in bands, which the calculation assumes.", "The bands are r²SCAN's, corrected by a fit to HSE06's own levels at 36 k-points. Near the edges the fit misses a point that is left out of it by about 4 meV, on average.", "The bands have a gap of 3.17 eV, against a gap of 1.74 eV in r²SCAN with spin–orbit coupling. HSE06 places f bands only roughly, so these results would be unreliable if the narrow f bands of Ce lay near a band edge, which this calculation doesn't tell.", "Within 0.3 eV of their bottom, the conduction bands have minima at Γ (one valley, shared by 2 bands), at Γ (one valley, 0.03 eV higher), at the zone-boundary point k = (0, 0.5, 0) (one valley, 0.04 eV higher), at Γ (one valley, 0.07 eV higher) and further off at other points. Here k is in the reciprocal axes of the conventional cell. Near the conduction band's bottom the fit misses one of HSE06's own levels by 76 meV, so a valley there may be only the fit's, and the electrons' masses and coefficients may be well off. Valleys with a barrier of under 15 meV between them count as one.", "The electrons are so heavy that their band is probably the f band of Ce, so these values are unreliable.", "The highest power factor is sought among the dopings of 10¹⁷ to 10²¹ per cm³ that give the coefficient the carriers' own sign, and leave the Fermi level within 0.5 eV of the gap. At 300, 600 and 900 K it is still rising at one of those limits."]}, "run_times": {"this_property": ["r²SCAN+SOC single point with band energies, 4 runs (28 atoms, 24 k-points): from 24 s (bands at 6 k-points) to 51 s (bands at 26 k-points) on 16 vCPUs, summing to 2.1 min.", "Gaussian-process model of a hybrid's correction to the bands, 3 runs: 1 to 2 s each on 4 vCPUs (AMD EPYC), summing to 5 s.", "HSE06+SOC single point with band energies, 5 runs (28 atoms, 12 k-points, bands at 6 k-points, light settings): 8.1 to 15 min each on 32 vCPUs (Intel Xeon), summing to 53 min.", "BoltzTraP2, band interpolation and Boltzmann transport (28 atoms, 48 bands, 62 irreducible k-points): 5 s on 4 vCPUs (AMD EPYC).", "BoltzTraP2, band interpolation and search for valleys (28 atoms, 48 bands, 62 irreducible k-points): 2 s on 4 vCPUs (AMD EPYC).", "Together these used 29 vCPU-hours."]}}